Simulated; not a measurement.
{"formula": "SrCu2O2", "space_group": "I4_1/amd", "property": "relaxed structure and ground state", "method": {"name": "revPBE+D3", "program": "dft", "in_general": "The crystal is relaxed with density functional theory in a plane-wave PAW code, using revPBE+D3, with spin. That is revPBE, a GGA functional, with the D3(BJ) correction for dispersion forces. DFT starts from a learned potential's guess (PET-MAD or PET-OMat) where that lies near the starting structure, and from the starting structure too where the guess goes far. A few collinear magnetic orders are tried wherever a moment survives, and the relaxation keeps the starting symmetry unless such an order lowers it. All this is at 0 K, for perfectly ordered crystals, without zero-point energy, spin–orbit coupling or a Hubbard U."}, "structure": {"origin_choice": 2, "cell": {"a": 5.401, "c": 9.868}, "sites": [["Sr", "4a", 0, 0.75, 0.125], ["Cu", "8d", 0, 0, 0.5], ["O", "8e", 0, 0.25, 0.1215]], "relaxed_in": "revPBE+D3", "starting_structure": "a calculated one from the Materials Project", "before_relaxation": {"space_group": "I4_1/amd", "origin_choice": 2, "cell": {"a": 5.451, "c": 9.829}, "sites": [["Sr", "4a", 0, 0.75, 0.125], ["Cu", "8d", 0, 0, 0.5], ["O", "8e", 0, 0.25, 0.1248]]}}, "values": {"volume_Å3_per_atom": 14.39, "density_g_per_cm3": 5.69, "formation_energy_eV_per_atom": -1.259, "band_gap_eV": 1.72, "least_direct_gap_eV": 1.72, "magnetic_order": "none"}, "notes_on_the_results": {"notes": ["Relaxed SrCu₂O₂: space group I4_1/amd, 10 atoms in the primitive cell, 14.39 Å³ per atom, 5.69 g/cm³", "Neighbours: Sr has 6 O (2 at 2.43 and 4 at 2.70 Å) [SrO₆ octahedron, uneven bonds]. Cu has 2 O at 1.85 Å (180° apart) and 2 Cu at 2.70 Å. O has 2 Cu at 1.85 Å (94° apart) and 3 Sr (1 at 2.43 and 2 at 2.70 Å). The shortest Sr–Cu distance is 3.26 Å and Sr–Sr 3.66 Å.", "Formation energy: −1.259 eV per atom, from fcc Sr (space group Fm-3m), fcc Cu (space group Fm-3m) and O₂ molecules.", "Magnetism: no moments survive from a start with parallel spins.", "Band gap (revPBE+D3): 1.72 eV, direct, at Γ."]}, "run_times": {"this_calculation": ["revPBE+D3 single point, 2 runs (10 atoms): 6 s (75 k-points, spin-polarised) and 8 s (245 k-points) on 4 vCPUs (AMD EPYC).", "revPBE+D3 relaxation (10 atoms, 75 k-points, 5 steps): 6 s on 4 vCPUs (AMD EPYC).", "revPBE+D3 single point with band energies, 2 runs (10 atoms, 75 k-points): 5 s (bands at 3 k-points) and 9 s (bands at 61 k-points) on 4 vCPUs.", "s-dftd3, D3 dispersion energies at several volumes (10 atoms): 1 s on 4 vCPUs (Intel Xeon).", "Together these used 2.3 vCPU-minutes."]}}